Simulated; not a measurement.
{"formula": "Li2B4O7", "space_group": "I4_1cd", "property": "relaxed structure and ground state", "method": {"name": "SCAN", "program": "VASP 6.6.1", "in_general": "The crystal is relaxed with density functional theory in VASP, a plane-wave PAW code, using SCAN, a meta-GGA functional, with spin. DFT starts from a learned potential's guess (PET-MAD or PET-OMat) where that lies near the starting structure, and from the starting structure too where the guess goes far. A few collinear magnetic orders are tried wherever a moment survives, and the relaxation keeps the starting symmetry unless such an order lowers it. All this is at 0 K, for perfectly ordered crystals, without zero-point energy, spin–orbit coupling, a Hubbard U or long-range dispersion forces. VASP gives the energies, forces and stresses, and our own optimiser moves the atoms and the cell, with the stress corrected for the finite cutoff."}, "values": {"volume_Å3_per_atom": 8.88, "density_g_per_cm3": 2.43, "formation_energy_eV_per_atom": -2.619, "band_gap_eV": 6.57, "least_direct_gap_eV": 6.64, "magnetic_order": "none"}, "structure": {"cell": {"a": 9.425, "c": 10.401}, "sites": [["Li", "16b", 0.1554, 0.1713, 0], ["B", "16b", 0.0527, 0.1126, 0.7392], ["B", "16b", 0.086, 0.3317, 0.6079], ["O", "8a", 0, 0, 0.159], ["O", "16b", 0.0573, 0.3434, 0.0876], ["O", "16b", 0.0681, 0.178, 0.3125], ["O", "16b", 0.1371, 0.219, 0.6735]], "relaxed_in": "SCAN", "starting_structure": "a measured one from the Crystallography Open Database", "before_relaxation": {"space_group": "I4_1cd", "cell": {"a": 9.479, "c": 10.29}, "sites": [["Li", "16b", 0.1497, 0.1651, 0], ["B", "16b", 0.0537, 0.1125, 0.7316], ["B", "16b", 0.0861, 0.3319, 0.5999], ["O", "8a", 0, 0, 0.1492], ["O", "16b", 0.0568, 0.3438, 0.0803], ["O", "16b", 0.0671, 0.1776, 0.3054], ["O", "16b", 0.1372, 0.2183, 0.6645]]}}, "measured": ["Measured at an unlisted temperature: a = 9.479 Å and c = 10.290 Å (Muradyan et al., Kristallografiya 34, 1400, 1989; COD 1511473). The relaxed volume is 0.1% smaller. In the measured cell, the relaxed fractional coordinates put every atom within 0.11 Å of its measured place."], "notes_on_the_results": {"notes": ["Relaxed Li₂B₄O₇: space group I4_1cd, 52 atoms in the primitive cell, 8.88 Å³ per atom, 2.43 g/cm³", "Neighbours: Li has 5 O (4 at 1.96 to 2.08 and 1 at 2.74 Å) [2 more O at 2.85 to 2.87 Å]. B1 has 4 O at 1.44 to 1.51 Å. B2 has 3 O (1 at 1.35 and 2 at 1.37 Å). O1 has 2 B at 1.44 Å (109° apart) and 2 Li at 2.74 Å. O2 has 2 B at 1.37 and 1.51 Å (120° apart) and 2 Li at 2.00 and 2.08 Å. O3 and O4 have 2 B at 1.35 to 1.50 Å (116 to 126° apart) and 1 Li at 1.96 to 2.06 Å. The shortest Li–B distance is 2.63 Å and Li–Li 3.07 Å.", "Formation energy: −2.619 eV per atom, from bcc Li (space group Im-3m), α-rhombohedral B (space group R-3m) and O₂ molecules.", "Magnetism: no moments survive from a start with parallel spins.", "Band gap (SCAN): 6.57 eV, indirect, from the zone-boundary point k = (0, 0, 1) to Γ. The least direct gap is 6.64 eV, at Γ. Here k is in the reciprocal axes of the conventional cell."]}, "run_times": {"this_calculation": ["The learned potential PET-MAD, first guess at the structure, which DFT may not use (52 atoms): 11 s on 4 vCPUs (Intel Xeon).", "VASP, SCAN single point (52 atoms, 16 k-points, spin-polarised, light settings): 18 min on 4 vCPUs (AMD EPYC).", "VASP, SCAN single point (52 atoms, 75 k-points): 5.5 min on 16 vCPUs (Intel Xeon).", "The learned potential PET-OMat, finite-difference Hessian to precondition DFT's relaxation (52 atoms): 18 s on 4 vCPUs (AMD EPYC).", "VASP, SCAN relaxation (52 atoms, 16 k-points, 3 steps): 12 min on 16 vCPUs (Intel Xeon).", "VASP, SCAN single point with band energies (52 atoms, 3×3×3 k-mesh, bands at 49 k-points): 29 min on 16 vCPUs (AMD EPYC).", "Together these used 14 vCPU-hours."]}}